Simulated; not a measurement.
{"formula": "Li2O", "space_group": "Fm-3m", "property": "an insulator's quasiparticle gap, with spin–orbit coupling", "method": {"name": "G₀W₀ with spin–orbit coupling, starting from the crystal as relaxed in r²SCAN", "program": "dft", "run_in": "G₀W₀ from r²SCAN", "as_run": ["G₀W₀ from r²SCAN, by the DFT code, on the structure that r²SCAN relaxed in the DFT code, with the screening's full dependence on frequency and without phonons."], "in_general": "One step of many-body perturbation theory corrects the band edges, usually r²SCAN's. With elements beyond Ni, each then moves as spin–orbit coupling moves it in r²SCAN. Excitons and phonons are left out. On 23 heavy-atom crystals it missed measured gaps by 0.2 eV on average and 0.9 at worst, mostly too wide. Beyond those, CsF's was 0.8 too narrow. Copper's filled d levels make gaps about 1 eV too narrow, probably partly because our basis is incomplete. The DFT code calculates the quasiparticle levels, and r²SCAN's with and without the coupling. Our own scripts extrapolate the first in plane waves and k-points, interpolate them onto the crystal's denser bands, and add the coupling's effect.", "caveats": ["Leaving out phonons usually makes such a gap too wide, but G₀W₀ itself can fall short here, and the two errors then partly cancel: against measured gaps with the phonons' narrowing removed, G₀W₀ from r²SCAN was 0.3 eV too narrow in MgO and 0.9 in LiF.", "No parameter was fitted to measurement, but r²SCAN is G₀W₀'s usual start here because it came nearest to measured gaps in tests, which may have included this crystal."]}, "notes": ["G₀W₀ from r²SCAN, by the DFT code, on the structure that r²SCAN relaxed in the DFT code, with the screening's full dependence on frequency and without phonons.", "Leaving out phonons usually makes such a gap too wide, but G₀W₀ itself can fall short here, and the two errors then partly cancel: against measured gaps with the phonons' narrowing removed, G₀W₀ from r²SCAN was 0.3 eV too narrow in MgO and 0.9 in LiF."], "values": {"band_gap_by_G₀W₀_in_eV": 8.2, "least_direct_gap_by_G₀W₀_in_eV": 8.72, "excess_of_the_least_direct_gap_over_the_band_gap_by_G₀W₀_in_eV": 0.52}, "structure": {"cell": {"a": 4.573}, "sites": [["Li", "8c", 0.25, 0.25, 0.25], ["O", "4a", 0, 0, 0]], "relaxed_in": "r²SCAN", "starting_structure": "a measured one from the Crystallography Open Database"}, "notes_on_the_results": {"notes": ["Band gap by G₀W₀: 8.20 eV, indirect, from Γ to X. The least direct gap is 8.72 eV, at Γ. No atom is heavy enough for spin–orbit coupling to matter, so it wasn't calculated.", "In r²SCAN, G₀W₀'s two edge states lie 5.77 eV apart. With bare exact exchange in place of r²SCAN's exchange and correlation they would lie 14.9 eV apart, so screening takes back 6.7 eV. The quasiparticles' weights Z are 0.79 at the top and 0.86 at the bottom.", "Convergence: 512 k-points, with the screening and the empty bands cut off at 100 eV, give an unconverged 7.48 eV. Extrapolating the mesh, from 128 and 512 points, changes that by −0.01 eV. Extrapolating the basis, by runs with harder PAW files and cutoffs of up to 600 eV on a coarser mesh, changes it by +0.72 eV. The numerical error is about ±0.07 eV, mostly from the basis."], "on_the_method": {"caveats": ["The numerical error is about ±0.07 eV, mostly from the basis."], "uncertainty_of_the_calculation": {"band gap": "0.07 eV"}}}, "run_times": {"this_calculation": ["G₀W₀@r²SCAN quasiparticle energies with their ground state, 6 runs (3 atoms): from 3 s (16 k-points, 60 bands, 100 eV screening cutoff) to 89 s (8×8×8 k-mesh, 60 bands, 100 eV screening cutoff) on 4 vCPUs (Intel Xeon), summing to 3.1 min.", "r²SCAN single point with band energies (3 atoms, 7×7×7 k-mesh, bands at 25 k-points): 2 s on 4 vCPUs (Intel Xeon).", "Together these used 13 vCPU-minutes."]}}